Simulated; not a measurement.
{"formula": "CaPt2Al2", "space_group": "I4/mmm", "property": "surface energy and work function", "of": {"face": "(1 0 1)", "termination": "half a plane of Ca, with Al at 0.96 Å beneath it as cut"}, "method": {"name": "r²SCAN on a slab", "program": "dft", "known_error": "In our r²SCAN tests, work functions were 0.2 eV too low on average and up to 0.7 (37 faces of 16 crystals), and five elements' mean surface energies within 21% of measurement; compounds' are untested."}, "notes": ["The surface stress is rough: in our test on one face of a metal, it went from 0.8 to 1.9 N/m with the mesh and the thickness.", "The cut leaves half of one plane on each side, and a face that ends in a whole plane can have very different values.", "The cut breaks 16.4 Ca–Al (3.48 Å), 16.4 Ca–Pt (3.19 Å), 8.2 Al–Al (2.88 Å) and 8.2 Pt–Al (2.51 Å) bonds per nm², for the two new faces together.", "The slab is bare and stoichiometric. A learned potential (PET-OMat) chose its cut and starting positions, from which r²SCAN relaxed it. A reconstruction may have been missed, and no other thickness was tried.", "The values leave out spin–orbit coupling."], "values": {"surface_energy_J_per_m2": 1.33, "work_function_eV": 3.25, "tensile_surface_stress_averaged_over_directions_N_per_m": 0.7, "outer_atoms_move_out_from_slab_middle_A": {"Ca": -0.3}}, "structure": {"cell": {"a": 4.073, "c": 11.281}, "sites": [["Ca", "2a", 0, 0, 0], ["Pt", "4e", 0, 0, 0.3794], ["Al", "4d", 0, 0.5, 0.25]], "relaxed_in": "r²SCAN", "starting_structure": "a calculated one from the Open Quantum Materials Database", "slab": {"atoms": 40, "thickness_A": 15.3, "surface_cell": {"a": 4.07, "b": 11.99, "gamma": 90.0}}}, "ground_state": {"method": "r²SCAN", "program": "dft", "energy_above_hull_meV_per_atom": 0, "magnetic_order": "none"}, "notes_on_the_results": {"notes": ["Another cut of this face gives 1.35 J/m², as the mean of its two sides."]}, "run_times": {"this_property": ["The learned potential PET-OMat, first guess at the structure, which DFT may not use (5 atoms): 8 s on 4 vCPUs (AMD EPYC).", "The learned potential PET-OMat, screening and relaxations of candidate slabs, 3 runs (at most 112 atoms): from 35 s (1 face) to 2.3 min (13 faces) on 16 vCPUs (AMD EPYC), summing to 3.5 min.", "r²SCAN relaxation in a fixed cell, 5 runs (cell with vacuum): from 10 s (15 atoms, 81 k-points, 4 steps) to 2.5 min (40 atoms, 36 k-points, 5 steps) on 16 vCPUs, summing to 5.0 min.", "r²SCAN single point, 6 runs: from 29 s (10 atoms, 1,200 k-points) to 83 s (30 atoms, 98 k-points, cell with vacuum) on 16 vCPUs, summing to 5.4 min.", "r²SCAN single point, 4 runs: from 48 s to 80 s (both of those: 5 atoms, 2,352 k-points) on 4 vCPUs (Intel Xeon), summing to 4.4 min.", "Together these used 4.0 vCPU-hours.", "These runs were for 5 cuts of its faces together."]}}